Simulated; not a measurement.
{"formula": "C2H12B2N2", "space_group": "P2_1/c", "property": "refractive index and optical absorption", "method": {"name": "r²SCAN+rVV10 by independent particles, moved to HSE06's gap, without excitons, local fields, phonons or spin–orbit coupling", "program": "dft", "known_error": "In our tests on three crystals of molecules or rare-gas atoms the refractive index was 6 to 9% too high, partly because their relaxed cells are denser than the measured ones."}, "notes": ["The onsets rest on HSE06's gap, which is too narrow in such crystals, and leave out excitons, which lower a real edge and so take back much of that error, or reverse it. In our two tests, that gap lay 0.3 and 0.4 eV above the measured edge of absorption.", "Coordinates of k are in the reciprocal axes of the conventional cell.", "The remaining notes are on the crystal's structure and ground state.", "In a crystal of molecules, the gap in r²SCAN+rVV10 was typically 35 to 45% narrower than by G₀W₀ in our tests."], "values": {"refractive_index_at_long_wavelengths": 1.62, "electronic_permittivity": 2.63, "refractive_index_at_589_nm": 1.64, "refractive_index_at_589_nm_by_polarisation": {"along b": 1.62, "perpendicular to the ab plane": 1.64, "along a": 1.65}, "birefringence_at_long_wavelengths": 0.028, "birefringence_at_589_nm": 0.03, "abbe_number": 62, "onset_of_direct_absorption_at_1_per_μm_eV": 7.91, "onset_above_band_gap_eV": 0.29, "onset_of_direct_absorption_at_10_per_μm_eV": 8.05, "direct_absorption_at_589_nm_per_μm": 0, "efficiency_of_an_ideal_solar_cell_0.5_μm_thick_by_direct_absorption_percent": 0.0}, "structure": {"cell": {"a": 4.498, "b": 6.703, "c": 9.601, "beta": 117.6}, "sites": [["C", "4e", 0.0547, 0.2176, 0.0474], ["H", "4e", 0.0354, 0.6413, 0.9289], ["H", "4e", 0.1766, 0.7282, 0.1934], ["H", "4e", 0.2111, 0.5187, 0.3422], ["H", "4e", 0.2697, 0.0836, 0.3033], ["H", "4e", 0.2995, 0.2472, 0.0529], ["H", "4e", 0.4117, 0.6494, 0.6346], ["B", "4e", 0.0679, 0.0458, 0.1676], ["N", "4e", 0.1723, 0.66, 0.6201]], "relaxed_in": "r²SCAN+rVV10", "starting_structure": "a measured one from the Crystallography Open Database"}, "ground_state": {"method": "r²SCAN+rVV10", "program": "dft", "energy_above_hull_meV_per_atom": 205, "magnetic_order": "none"}, "notes_on_the_results": {"notes": ["Every transition is moved up by 1.02 eV, which makes the least direct gap 7.74 eV, as in HSE06. The band gap in HSE06 is 7.61 eV, and without phonons nothing is absorbed between the two.", "The transition across r²SCAN+rVV10's least direct gap, at a point near k = (0.26, 0, −0.53), is weak: its Kane energy 2|p|²/m is 0.03 eV, as a mean over polarisations. The first transition at that point whose mean Kane energy is 1 eV or more lies 1.02 eV higher.", "The polarisations' onsets lie close together: their spread, from where one reaches 1 per μm to where all do, is 0.01 eV.", "Up to 15 eV, the mean ε₂, smoothed by 0.1 eV, has peaks of 3.2 at 9.6 eV and 3.9 at 12.3 eV.", "The remaining notes are on the crystal's structure and ground state.", "Its volume ends 6% smaller than in the measured structure from which it began. The calculation leaves out thermal and zero-point expansion."]}, "run_times": {"this_property": ["HSE06 single point with band energies (36 atoms, 24 k-points, bands at 8 k-points): 12 s on 16 vCPUs (AMD EPYC).", "r²SCAN+rVV10 single point with independent-particle optics (36 atoms, 72 k-points, 36-point k-mesh for the optics, 117 bands, k·p interpolation between the k-points): 23 s on 16 vCPUs (AMD EPYC).", "r²SCAN+rVV10 single point with independent-particle optics (36 atoms, 72 k-points, 1 k-point for the optics, 59 empty bands): 13 s on 16 vCPUs (AMD EPYC).", "Together these used 13 vCPU-minutes."]}}